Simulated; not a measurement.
{"formula": "Sc6HfZr3", "space_group": "P2_1/m", "property": "electric field gradients and quadrupole couplings", "method": {"name": "r²SCAN", "program": "dft", "known_error": "In our tests on 74 crystals, none a known magnet or with a U, 83 quadrupole couplings lay typically 10% from the measured ones, but small ones can be far off, and in four salts with nearly degenerate d orbitals Fe's Mössbauer splittings were mostly 1.6 to 3 times too large."}, "notes": ["The gradients are for atoms at rest. Vzz is the tensor's principal value of largest size. A coupling is the size of eQVzz/h, for the isotope's tabulated quadrupole moment Q (Stone, IAEA, INDC(NDS)-0833, 2021). A site's number counts its element's sites in the structure's order.", "Spin–orbit coupling is left out, which can move the gradients at and beside Hf. In our tests it moved some heavy elements' by next to nothing, and Bi's in Bi₂Se₃ by over half.", "The gradients are those of the magnetic state, whose order, uneven filling of the orbitals or slight distortion can give a site a gradient or an asymmetry that the structure's symmetry forbids. Where it makes a site's atoms differ, the largest is given. An NQR line leaves out the hyperfine field of that order, which would split it.", "The remaining notes are on the crystal's structure and ground state.", "r²SCAN can give a metal moments that are too large, or that the real one lacks, and can choose the wrong order."], "caution": "Some of these results are doubtful; see the notes after them.", "values": {"sites": {"Sc1": {"Vzz_1e21_V_per_m2": 1.41, "asymmetry": 0.76, "Vzz_axis": "towards a neighbouring Zr", "isotope": "45Sc", "quadrupole_coupling_size_MHz": 7.49, "highest_NQR_line_MHz": 1.51}, "Sc2": {"Vzz_1e21_V_per_m2": -0.83, "asymmetry": 0.18, "Vzz_axis": "at 78° to its shortest bond (to Zr)", "isotope": "45Sc", "quadrupole_coupling_size_MHz": 4.43, "highest_NQR_line_MHz": 0.946}, "Sc3": {"Vzz_1e21_V_per_m2": -1.44, "asymmetry": 0.12, "Vzz_axis": "at 16° to its shortest bond (to Zr)", "isotope": "45Sc", "quadrupole_coupling_size_MHz": 7.68, "highest_NQR_line_MHz": 1.64}, "Sc4": {"Vzz_1e21_V_per_m2": -1.85, "asymmetry": 0.86, "Vzz_axis": "along b (towards a neighbouring Sc)", "isotope": "45Sc", "quadrupole_coupling_size_MHz": 9.82, "highest_NQR_line_MHz": 1.94}, "Sc5": {"Vzz_1e21_V_per_m2": 1.49, "asymmetry": 0.73, "Vzz_axis": "towards a neighbouring Zr", "isotope": "45Sc", "quadrupole_coupling_size_MHz": 7.91, "highest_NQR_line_MHz": 1.6}, "Sc6": {"Vzz_1e21_V_per_m2": -1.21, "asymmetry": 0.25, "Vzz_axis": "at 67° to its shortest bond (to Zr)", "isotope": "45Sc", "quadrupole_coupling_size_MHz": 6.44, "highest_NQR_line_MHz": 1.37}, "Hf": {"Vzz_1e21_V_per_m2": -15.4, "asymmetry": 0.3, "isotope": "177Hf", "quadrupole_coupling_size_MHz": 1258, "highest_NQR_line_MHz": 267}, "Zr1": {"Vzz_1e21_V_per_m2": -5.11, "asymmetry": 0.18, "isotope": "91Zr", "quadrupole_coupling_size_MHz": 21.7, "highest_NQR_line_MHz": 6.48}, "Zr2": {"Vzz_1e21_V_per_m2": -7.14, "asymmetry": 0.21, "isotope": "91Zr", "quadrupole_coupling_size_MHz": 30.4, "highest_NQR_line_MHz": 9.04}, "Zr3": {"Vzz_1e21_V_per_m2": -6.54, "asymmetry": 0.58, "isotope": "91Zr", "quadrupole_coupling_size_MHz": 27.9, "highest_NQR_line_MHz": 7.9}}}, "structure": {"cell": {"a": 10.168, "b": 3.199, "c": 15.523, "beta": 109.17}, "sites": [["Sc", "2e", 0.0421, 0.25, 0.1083], ["Sc", "2e", 0.1498, 0.25, 0.7987], ["Sc", "2e", 0.247, 0.25, 0.5036], ["Sc", "2e", 0.4544, 0.25, 0.392], ["Sc", "2e", 0.5623, 0.25, 0.1015], ["Sc", "2e", 0.6572, 0.25, 0.8114], ["Hf", "2e", 0.8445, 0.25, 0.6832], ["Zr", "2e", 0.2449, 0.25, 0.9985], ["Zr", "2e", 0.3492, 0.25, 0.6995], ["Zr", "2e", 0.9399, 0.25, 0.3904]], "relaxed_in": "r²SCAN", "starting_structure": "a calculated one from the Alexandria database"}, "ground_state": {"method": "r²SCAN", "program": "dft", "energy_above_hull_meV_per_atom": 60, "magnetic_order": "ferromagnetic", "kind_of_order_is_decided_in_this_method": false}, "notes_on_the_results": {"notes": ["At Hf, Zr1, Zr2 and Zr3, a coarser mesh of k-points may change the gradient by up to a quarter, or by 0.04 × 10²¹ V/m² where it is small.", "Where the asymmetry is near 1, Vzz's sign and axis say little.", "The remaining notes are on the crystal's structure and ground state.", "The magnetic order is undecided, since the lowest states are too close to rank with confidence."]}, "run_times": {"this_property": ["r²SCAN single point with electric field gradients, 2 runs (20 atoms, spin-polarised): 1.8 min (192 k-points) and 4.3 min (408 k-points) on 16 vCPUs (Intel Xeon)."]}}